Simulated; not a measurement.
{"formula": "Na3AlP2", "space_group": "Ibam", "property": "dielectric response", "method": {"name": "r²SCAN perturbation theory, at 0 K", "program": "dft", "known_error": "In our tests against measurements, in r²SCAN, electronic permittivities of main-group and closed-shell compounds were typically 4% too high (65 crystals), and static ones under 20 were 4% off (85, mostly measured at room temperature)."}, "notes": ["The indices and the reflectance, at normal incidence, hold well below the gap and above the vibrations, and the polarisability is by Clausius and Mossotti's relation. A single permittivity is a mean over directions, and the single index and the reflectance follow from the mean electronic permittivity. The principal indices are listed lowest first, and the birefringence is their spread.", "Tensors have x along a and y in the plane of a and b, and a Born tensor is that of the atom at its site's listed position, with a row for each direction of the field. An element's sites are numbered in the structure's order.", "The listed frequencies are harmonic, at Γ and transverse, with each degenerate set given once. Stability away from Γ wasn't calculated.", "The remaining notes are on the crystal's structure and ground state.", "The gap in r²SCAN is typically 20 to 30% too narrow, by our tests."], "structure": {"cell": {"a": 6.758, "b": 13.198, "c": 6.003}, "sites": [["Na", "4a", 0, 0, 0.25], ["Na", "8j", 0.1881, 0.3091, 0], ["Al", "4b", 0.5, 0, 0.25], ["P", "8j", 0.1975, 0.6013, 0]], "relaxed_in": "r²SCAN", "starting_structure": "a measured one from the Crystallography Open Database"}, "values": {"static_permittivity": 14.9, "electronic_permittivity": 5.69, "ionic_permittivity": 9.19, "refractive_index": 2.38, "principal_refractive_indices": [2.309, 2.327, 2.512], "birefringence": 0.204, "reflectance_below_the_gap": 0.167, "electronic_polarisability_Å3_per_formula_unit": 19.5, "static_permittivity_tensor": [[10.1, 0, 0], [0, 9.18, 0], [0, 0, 25.3]], "electronic_permittivity_tensor": [[5.42, 0, 0], [0, 5.33, 0], [0, 0, 6.31]], "born_charges_e": [{"site": "Na1", "mean": 0.86, "tensor": [[1.35, 0, 0], [0, 0.41, 0], [0, 0, 0.82]]}, {"site": "Na2", "mean": 1.15, "tensor": [[0.92, -0.29, 0], [-0.17, 1.37, 0], [0, 0, 1.17]]}, {"site": "Al", "mean": 1.9, "tensor": [[1.4, 0, 0], [0, 1.22, 0], [0, 0, 3.08]]}, {"site": "P", "mean": -2.53, "tensor": [[-2.29, -0.73, 0], [-0.68, -2.19, 0], [0, 0, -3.11]]}], "infrared_active_frequencies_cm-1": [68, 78, 128, 152, 158, 180, 223, 235, 249, 250, 320, 382, 397], "permittivity_that_each_adds": [5.0, 0.76, 0.3, 0.29, 0.14, 0.01, 0.58, 0.13, 0.09, 0.43, 1.05, 0.24, 0.17], "other_optical_frequencies_cm-1": [73, 93, 101, 104, 117, 136, 144, 176, 192, 193, 209, 210, 229, 256, 277, 278, 305, 310, 323, 409], "highest_polar_longitudinal_frequency_cm-1": 420}, "ground_state": {"method": "r²SCAN", "program": "dft", "energy_above_hull_meV_per_atom": 0, "magnetic_order": "none"}, "notes_on_the_results": {"notes": ["Of the 9.19 that the ions add to the mean permittivity, 5.00 comes from the vibration at 68 cm⁻¹ (kinetic energy 78% Na and 17% P), 1.05 from that at 320 cm⁻¹ (67% Al and 32% P) and 0.76 from that at 78 cm⁻¹ (73% Na, 16% P and 11% Al). The polar vibrations' mean frequency, weighted by what each adds and taken over inverse squares, is 85 cm⁻¹.", "The lowest optical vibration's kinetic energy is 78% Na and 17% P, and the highest one's 76% Al and 23% P.", "The structure's symmetry forbids piezoelectricity."]}, "run_times": {"this_property": ["r²SCAN DFPT Γ-point phonons, permittivity and Born charges with their ground state (12 atoms, 48 k-points, further k-points of its own for the field's response): 27 s on 16 vCPUs (AMD EPYC).", "r²SCAN DFPT Γ-point phonons with their ground state (12 atoms, 240 k-points): 35 s on 16 vCPUs (AMD EPYC).", "Together these used 17 vCPU-minutes."]}}